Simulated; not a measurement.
{"formula": "Hg2BeTe3", "space_group": "Cmc2_1", "property": "point defect", "of": {"defect": "Hg vacancy"}, "method": {"name": "HSE06 supercell at one k-point, with the atoms held where r²SCAN+rVV10 left them after a search in PBEsol, and corrected for its size", "program": "VASP 6.6.1, with our DFT code for the band gap and the permittivities, and pydefect 0.10.1 for the correction", "known_error": "This sort of defect wasn't checked systematically, but donors' levels deeper than 0.1 eV were 0.3 eV from measured ones on average, and anion vacancies' 0.5 eV."}, "notes": ["Charges from +4 to −2 were calculated, in a supercell of 48 atoms whose images lie 10.5 Å apart. There, at one mean-value k-point, away from Γ, VASP relaxed 32 defect structures with PBEsol, and then, with r²SCAN+rVV10, the best at each charge that the defect held. A relaxation stops, often at its first step in the second functional, once it is predicted to gain under 4 meV more in the first or 8 meV in the second, and that gain is counted. One that runs out of steps may have up to 50 meV left. The size correction (after Kumagai and Oba) uses a static permittivity of 15.8 to 15.9 by axis.", "The remaining notes are on the crystal's structure and ground state.", "Without spin–orbit coupling, a narrow gap in r²SCAN+rVV10 of a compound of Sb, Te, Hg or Tl can be too wide as well as too narrow.", "With spin–orbit coupling a gap in r²SCAN+rVV10 is usually too narrow, so it needn't be nearer the real one than the gap without."], "caution": "Some of these results are doubtful; see the notes after them.", "structure": {"cell": {"a": 13.102, "b": 7.596, "c": 7.195}, "sites": [["Hg", "8b", 0.1584, 0.1696, 0], ["Be", "4a", 0, 0.3459, 0.494], ["Te", "4a", 0, 0.3686, 0.8377], ["Te", "8b", 0.1506, 0.1866, 0.391]], "relaxed_in": "r²SCAN+rVV10", "starting_structure": "a calculated one from the Open Quantum Materials Database"}, "values": {"host_band_gap_eV": 1.22, "stable_charges": null, "transition_levels": [{"charges": "-1/-2", "above_valence_band_eV": null, "below_conduction_band_eV": null}]}, "ground_state": {"method": "r²SCAN+rVV10", "program": "our DFT code", "energy_above_hull_meV_per_atom": 13, "magnetic_order": "none"}, "notes_on_the_results": {"notes": ["VASP then ran HSE06 on four of the defect's structures and on the perfect cell, with the atoms held. Those are the states that were stable in r²SCAN or might become so, and the hybrid hasn't tested any other charge. The valence-band top is the perfect cell's highest level, moved by r²SCAN's step from its k-point to the true top, and the gap of 1.2 eV is HSE06's by our DFT code. These values leave out spin–orbit coupling, which narrows the ground state's gap by 0.25 eV.", "A carrier is widely spread in the hybrid. In so small a cell its exchange with itself and the size correction then make its level too deep, so that isn't settled. In our tests such acceptors came out 0.15 to 0.35 eV deeper than measured.", "A charge of +2 isn't counted, since its last carriers are probably the band's own, which only so small a cell holds near the defect.", "As the Fermi level rises through the gap, the defect's charge seems to go from +2 to −1, then −2. (+2/−1) isn't settled, and came out 0.05 eV above the valence-band top and 1.17 eV below the conduction-band bottom. It takes more than one electron at once (negative U), and there the charge +1 lies at most 0.10 eV higher (as −1 with free holes) and 0 lies 0.00 eV higher. (−1/−2) isn't settled, and came out 0.12 eV above the valence-band top and 1.10 eV below the conduction-band bottom.", "Counting from the valence-band top, the study from r²SCAN+rVV10's energies, in the same gap, has (0/−1) shallow, about 0.02 eV from the valence-band top by a hydrogen-like model; (−1/−2) shallow, about 0.079 eV from the valence-band top by a hydrogen-like model.", "At a charge of −2, its 4 nearest Te (at first 2.82 Å away) move about 0.3 Å inwards. At a charge of −1, with one unpaired electron and 48% of the atoms' spin on eight Te, its 4 nearest Te (at first 2.82 Å away) move about 0.25 Å inwards. At a charge of +2, one Te atom nearby moves 3.3 Å, into the empty site, and then has 3 Te at 2.86 to 3.03 Å.", "At a charge of −1 a carrier has a wide orbital, which in so small a cell gains up to 0.09 eV too much by exchange with itself, so it may be bound that much less.", "At a charge of 0 or above, the vacancy's holes can bond the anions around it in many ways. So further starting structures brought those anions together, or moved one towards the empty site. The most promising new structures, if any, were also relaxed in r²SCAN+rVV10, and count where it finds them clearly lower. A still lower one isn't ruled out. That near the valence-band top, and at so high a charge, (+2/−1) may not lie in the gap at all, given the error of the correction for the cell's size.", "At a charge of +2 it has in effect become Te on Hg's site beside a vacancy of Te. No barrier to that change was calculated, so a plain vacancy may persist, with other levels. Only the nearest neighbours are listed, so longer bonds may be left out."]}, "run_times": {"this_property": ["Our DFT code, r²SCAN single point, 2 runs (12 atoms): 13 s (36 k-points) and 36 s (120 k-points) on 4 vCPUs (AMD EPYC).", "Our DFT code, r²SCAN single point with band energies (12 atoms, 72 k-points, bands at 76 k-points): 22 s on 16 vCPUs (Intel Xeon).", "Our DFT code, r²SCAN single point with band energies, 2 runs (12 atoms, bands at 4 k-points): 16 s (64 k-points) and 22 s (72 k-points) on 4 vCPUs.", "Our DFT code, HSE06 single point with band energies (12 atoms, 48 k-points, bands at 1 k-point): 4.3 min on 16 vCPUs (AMD EPYC).", "Our DFT code, r²SCAN DFPT Γ-point phonons, permittivity and Born charges with their ground state (12 atoms, 72 k-points, further k-points of its own for the field's response): 1.9 min on 16 vCPUs (AMD EPYC).", "pydefect, finite-size charge corrections, 28 runs: 2 to 3 s each on 4 vCPUs, summing to 70 s.", "Its runs, timed or not, include those on the perfect crystal, and the semilocal search for the defect's structures."]}}